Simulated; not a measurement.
{"step": "Al(CH3)2ClF* + TaF4* → Ta(CH3)F4* + Al(CH3)ClF*", "face": "Al₃Ta(110)", "about": "Part of a network of reactions for the thermal atomic layer deposition of Al3Ta on itself. The slab was cut from the crystal at rev-vdW-DF2's lattice (a = 3.846, c = 8.550 Å), and is 8.1 Å thick, with its lowest 57% of atoms held and Al outermost. In rev-vdW-DF2 it had the lowest surface energy of 23 endings of 9 low-index faces that aren't polar, each in its smallest cell, at chemical potentials midway between those of the film's equilibria with its two neighbouring solids. In rev-vdW-DF2's tests of this slab with Cl, CO and an adatom, a finer k-mesh than the energies' moved an energy of adsorption by up to 0.01 eV (0.7%), a wider cell (where the site was the same) by 0.01 eV (0.6%), and more held layers by 0.04 eV (2.3%), where the percentages are of those energies' mean size.", "method": "Plane-wave PAW DFT in our DFT code. rev-vdW-DF2 made the structures and vibrations, from starts that learned potentials proposed, and r²SCAN+rVV10, optB88-vdW and RPBE are single points on those structures. optB88-vdW is close kin to rev-vdW-DF2, so their agreement shows little, and RPBE has no dispersion, so it binds large fragments too weakly. A star marks what is adsorbed. Each fragment is alone in its cell on a clean face, where a film that grows is crowded and rough. Energies are electronic, with no zero-point energy unless they say so. The slab is Al88Ta24, with its lowest 64 atoms held, in a cell of 1.86 nm² by 27.5 Å, with a dipole correction. Its k-mesh is 2×2 shifted for structures and 3×3 shifted for energies, which are extrapolated from a Gaussian smearing of 0.2 eV. Each energy had a search for lower electronic states. rev-vdW-DF2's also tested for a magnet, and the other methods have spin only where it found one. Wavenumbers are with the slab held still, so by the reduced mass the stretch of a bond to one of its atoms is too low, by up to about half where that atom is much the lighter. Reactants and products are each at their lowest found, and apart, from runs that aren't among those timed here. Atoms count as bonded within 1.22 times the sum of their covalent radii plus 0.1 Å, and hollows of different stacking aren't told apart.", "search": "The learned potential PET-MAD began 18 scans and 40 guesses with the bonds half made, and refined the lowest, which it also tried at 24 other places. Another learned potential climbed from 32 copies of the lowest tops. DFT tried 3 of the lowest paths, and a lower one may exist. Moves between sites and conformers are taken to be faster than the step. One calculator jumped between all these structures, which is the likely cause of any warning on its trajectory's energy.", "known_errors": ["Against 15 barriers of small molecules on Ru, Rh, Ir and NiAl, derived from measurements (three are those of functionals that match molecular beams, one of them RPBE), the mean absolute error was 0.41 eV (46% of the mean size) in rev-vdW-DF2, 0.50 (55%) in r²SCAN+rVV10, 0.35 (39%) in optB88-vdW and 0.16 (18%) in RPBE. On average rev-vdW-DF2 put the 7 from the gas 0.56 eV (77%) too low, the 5 splittings on the surface 0.29 eV (31%) too low and the 3 recombinations 0.28 eV (22%) too high. In rev-vdW-DF2, 29 differences between them of over 0.2 eV (0.87 on average) were 58% off, and 86% had the right sign. So rev-vdW-DF2 missed our pass mark (0.2 eV and 25%, with differences under 50% off and 85% right in sign). RPBE met it. Trends between faces are barely tested. No measured case had a halogen, a precursor or a large ligand, or was on Mo or a silicide.", "In all 26 whole reactions that were checked against tabulated enthalpies (of metal halides, carbonyls and RuO₄), all four methods put the way from the gaseous precursor to the film too far uphill, by a mean 1.6 to 1.9 eV a molecule (47% to 57% of the mean size). Their spread doesn't show this error, and how it's shared among the steps is unknown.", "A random 162 steps were searched again on PET-MAD alone, about three times as hard and from another seed. In rev-vdW-DF2 its top was over 0.1 eV lower (about 14% of a typical barrier) in 24, and that much higher in 11. Only 10 of the lower ones were converged saddles that lead to the products, and those were at most 0.5 eV lower.", "As a test of the program alone, VASP made r²SCAN+rVV10 single points on the same structures for 1099 steps of smaller fragments without spin. Its barriers differed from our DFT code's by a mean 0.004 eV (0.6% of their mean size), and by at most 0.03."], "outcome": "The top is a saddle that was converged on DFT's forces, with a negative curvature along its mode. DFT relaxations from its two sides gave the structures before and after it. Those could stop at 0.05 eV/Å, so either may be a shelf and no true minimum. It's the highest point of a path of several stages, not all of which DFT followed.", "top_above_the_reactants_eV": {"rev-vdW-DF2": 1.14, "r²SCAN+rVV10": 0.83, "optB88-vdW": 1.11, "RPBE": 1.48, "range": "0.65 eV, 57% of their mean size (0.31 eV without RPBE)"}, "reaction_energy_eV": {"rev-vdW-DF2": -0.09, "r²SCAN+rVV10": -0.3, "optB88-vdW": -0.01, "RPBE": 0.29, "range": "0.59 eV, 342% of their mean size (0.29 eV without RPBE)", "signs": "differ, but only by RPBE's"}, "rates": {"about": "By transition-state theory, at kT/h over the highest in free energy of the top and the two sides, with no tunnelling, diffusion or count of equivalent paths. Where two fragments meet, a constant is per site, and is to be multiplied by both coverages. The adsorbate's atoms vibrate harmonically on a rigid slab, with imaginary modes and those under 50 cm⁻¹ raised to that, which understates the entropy of what is loosely bound.", "°C": [200, 300, 400], "forward": {"rev-vdW-DF2_zero_point_change_to_the_top_eV": 0.01, "rev-vdW-DF2_prefactor_over_the_top_at_300_°C_per_s": "1.3e+11", "log10_rate_constant_per_s": {"rev-vdW-DF2": [-1.1, 1.0, 2.5], "r²SCAN+rVV10": [2.2, 3.7, 4.8], "optB88-vdW": [-0.8, 1.3, 2.7], "RPBE": [-4.8, -2.0, -0.1], "range": [7.0, 5.7, 4.9], "range_without_RPBE": [3.3, 2.7, 2.3]}}, "backward": {"rev-vdW-DF2_zero_point_change_to_the_top_eV": 0.0, "rev-vdW-DF2_prefactor_over_the_top_at_300_°C_per_s": "1.3e+12", "log10_rate_constant_per_s": {"rev-vdW-DF2": [-1.0, 1.3, 2.9], "r²SCAN+rVV10": [0.2, 2.3, 3.7], "optB88-vdW": [0.3, 2.3, 3.8], "RPBE": [-0.6, 1.6, 3.2], "range": [1.3, 1.0, 0.9], "range_without_RPBE": [1.3, 1.0, 0.9]}}}, "in_rev-vdW-DF2": {"apart": {"Al(CH3)2ClF*": "Cl to 1 Al; F to 1 Al", "TaF4*": "Ta to 4 Al and 1 Ta; F to 1 Al (×4)", "Al(CH3)ClF*": "Al to 4 Al and 1 Ta; Cl to 1 Al; F to 1 Al", "Ta(CH3)F4*": "Ta to 4 Al and 1 Ta; F to 1 Al (×4)"}, "along_the_path": {"before": {"eV_against_the_top_on_the_structures_mesh": -0.02, "parting_Al1–C6_Å": 2.18, "forming_C6–Ta12_Å": 2.4, "bonded": "Cl to 1 Al; F to 1 Al (×5); Ta to 4 Al and 1 Ta"}, "top": {"eV_against_the_top_on_the_structures_mesh": 0.0, "parting_Al1–C6_Å": 2.44, "forming_C6–Ta12_Å": 2.29, "bonded": "F to 1 Al (×5); Ta to 4 Al and 1 Ta"}, "after": {"eV_against_the_top_on_the_structures_mesh": -0.47, "parting_Al1–C6_Å": 4.1, "forming_C6–Ta12_Å": 2.18, "bonded": "F to 1 Al (×4); Ta to 4 Al and 1 Ta"}}, "at_the_top": {"bonds_to_the_slab_Å": {"F11–Al(s)": [1.85], "Ta12–Ta(s)": [2.81], "Ta12–Al(s)": [2.97, 2.98, 3.01, 3.13], "F13–Al(s)": [1.81], "F14–Al(s)": [1.93], "F15–Al(s)": [1.93], "F16–Al(s)": [1.95]}, "own_bonds_Å": {"Al1–C2": 1.94, "Al1–C6": 2.44, "Al1–Cl10": 2.2, "Al1–F11": 1.85, "Al1–Ta12": 3.3, "C6–Ta12": 2.29, "Ta12–F13": 2.15, "Ta12–F14": 2.05, "Ta12–F15": 2.07, "Al1–F16": 1.9, "Ta12–F16": 2.32}, "bader_charge_e": -2.48, "bader_charges_e": {"Al1": 2.4, "C2": -0.7, "C6": -0.59, "Cl10": -0.82, "F11": -0.95, "Ta12": 1.59, "F13": -0.86, "F14": -0.83, "F15": -0.84, "F16": -0.94}, "work_function_eV": {"clean": 4.01, "with_it": 4.21}, "d_band_centre_of_the_bonded_atoms_when_clean_eV": 0.47, "moment_of_the_cell_μB": 0.66, "largest_move_of_a_slab_atom_Å": 0.13, "wavenumbers_cm-1": "77i 51 64 76 84 89 102 114 119 125 127 145 175 181 204 210 218 228 257 269 277 311 333 345 372 394 410 416 424 429 472 556 632 659 678 702 1198 1200 1379 1397 1410 1414 2868 2941 2943 2998 3008 3023", "structure_Å": "Al1 0.00 0.00 3.04; C2 -0.54 -0.89 4.68; H3 -0.06 -1.88 4.75; H4 -1.63 -1.05 4.70; H5 -0.28 -0.32 5.58; C6 -0.97 2.11 3.79; H7 -0.07 1.91 4.39; H8 -1.85 1.69 4.31; H9 -1.04 3.22 3.89; Cl10 2.01 0.86 2.81; F11 0.36 -1.44 1.94; Ta12 -1.50 2.57 1.60; F13 0.50 3.35 1.82; F14 -1.71 4.58 1.87; F15 -3.46 1.99 1.95; F16 -1.46 0.25 1.85; Al(s) 0.44 -1.75 0.11; Ta(s) -1.48 2.47 -1.21; Al(s) -1.33 5.08 0.04; Al(s) -1.75 -0.08 -0.05; Al(s) 0.95 3.31 0.06; Al(s) -3.95 1.67 0.11"}}, "notes": ["Whatever has over nine atoms other than H is in a wider cell than the rest. Each energy is taken against its own cell's clean slab."], "run_times": ["a search for a fragment's poses with the learned potential PET-MAD (123 atoms): 935 s on 16 vCPUs (AMD EPYC).", "a search for a step's saddles with the learned potential PET-MAD (128 atoms): 3,230 s on 16 vCPUs (AMD EPYC).", "rev-vdW-DF2 search for a saddle and its ends in our DFT code, with the learned potential PET-MAD choosing the steps, 2 runs (128 atoms): 2,494 to 3,039 s each on 16 vCPUs (AMD EPYC).", "rev-vdW-DF2 relaxation of a slab in our DFT code (112 atoms): 74 s on 16 vCPUs (AMD EPYC).", "rev-vdW-DF2 single point on a slab in our DFT code, with a search for lower electronic states, 2 runs (112 atoms): 42 to 577 s each on 16 vCPUs (AMD EPYC).", "r²SCAN+rVV10 single point on a slab in our DFT code, with a search for lower electronic states (112 atoms): 257 s on 16 vCPUs (AMD EPYC).", "optB88-vdW single point on a slab in our DFT code, with a search for lower electronic states (112 atoms): 103 s on 16 vCPUs (AMD EPYC).", "RPBE single point on a slab in our DFT code, with a search for lower electronic states (112 atoms): 89 s on 16 vCPUs (Intel Xeon).", "searches for saddles and their ends with a learned potential, and not DFT (128 atoms): 14 s on one shared H100.", "rev-vdW-DF2 single point on a slab in our DFT code, with a search for lower electronic states (128 atoms): 301 s on 32 vCPUs (AMD EPYC).", "r²SCAN+rVV10 single point on a slab in our DFT code, with a search for lower electronic states (128 atoms): 599 s on 32 vCPUs (Intel Xeon).", "optB88-vdW single point on a slab in our DFT code, with a search for lower electronic states (128 atoms): 369 s on 32 vCPUs (Intel Xeon).", "RPBE single point on a slab in our DFT code, with a search for lower electronic states (128 atoms): 142 s on 32 vCPUs (AMD EPYC).", "rev-vdW-DF2 force constants of an adsorbate by finite differences in our DFT code, 3 runs (128 atoms): 1,405 to 2,162 s each on 16 vCPUs (AMD EPYC)."]}